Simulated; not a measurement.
{"formula": "YB2", "space_group": "P6/mmm", "property": "relaxed structure and ground state", "method": {"name": "r²SCAN", "program": "dft", "in_general": "The crystal is relaxed with density functional theory in a plane-wave PAW code, using r²SCAN, a meta-GGA functional, with spin. DFT starts from a learned potential's guess (PET-MAD or PET-OMat) where that lies near the starting structure, and from the starting structure too where the guess goes far. A few collinear magnetic orders are tried wherever a moment survives, and the relaxation keeps the starting symmetry unless such an order lowers it. All this is at 0 K, for perfectly ordered crystals, without zero-point energy, spin–orbit coupling, a Hubbard U or long-range dispersion forces."}, "values": {"volume_Å3_per_atom": 12.15, "density_g_per_cm3": 5.04, "formation_energy_eV_per_atom": -0.629, "cohesive_energy_eV_per_atom": 6.13, "band_gap_eV": 0.0, "magnetic_order": "none"}, "structure": {"cell": {"a": 3.299, "c": 3.866}, "sites": [["Y", "1a", 0, 0, 0], ["B", "2d", "1/3", "2/3", 0.5]], "relaxed_in": "r²SCAN", "starting_structure": "a measured one from the Crystallography Open Database", "before_relaxation": {"space_group": "P6/mmm", "cell": {"a": 3.304, "c": 3.846}, "sites": [["Y", "1a", 0, 0, 0], ["B", "2d", "1/3", "2/3", 0.5]]}}, "measured": ["Measured at an unlisted temperature: a = 3.304 Å and c = 3.846 Å (High Temperatures-High Pressures 22, 453, 1990; COD 1510853). The relaxed volume is 0.2% larger."], "notes_on_the_results": {"notes": ["Relaxed YB₂: space group P6/mmm, 3 atoms in the primitive cell, 12.15 Å³ per atom, 5.04 g/cm³", "Neighbours: Y has 12 B at 2.71 Å and 6 Y at 3.30 Å. B has 3 B at 1.90 Å and 6 Y at 2.71 Å.", "Formation energy: −0.629 eV per atom, from hcp Y (space group P6_3/mmc, ferromagnetic in r²SCAN, unlike the real metal; the moments lower it by about 40 meV per atom) and α-rhombohedral B (space group R-3m).", "Cohesive energy: 6.13 eV per atom, from free atoms. The elements' own are Y 4.12, B 6.19. The calculated values leave out spin–orbit coupling.", "Magnetism: no moments. No lower state came from starting with parallel spins.", "Band gap (r²SCAN): none, so it is a metal. The density of states at the Fermi level, averaged over about 0.1 eV, is 0.28 per eV per atom."]}, "run_times": {"this_calculation": ["r²SCAN single point, 4 runs (3 atoms): from 3 s (294 k-points, spin-polarised) to 3 s (1,089 k-points, spin-polarised, light settings) on 4 vCPUs (AMD EPYC), summing to 12 s.", "r²SCAN relaxation, 2 runs (3 atoms): 4 s (1,210 k-points, 5 steps) and 7 s (6,800 k-points, 4 steps) on 4 vCPUs (AMD EPYC).", "r²SCAN single point with band energies (3 atoms, 1,440 k-points, bands at 414 k-points): 4 s on 4 vCPUs (AMD EPYC).", "Together these used 1.8 vCPU-minutes."]}}